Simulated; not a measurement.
{"formula": "ScPtAu2", "space_group": "P4mm", "property": "orbital make-up of the electronic states", "method": {"name": "r²SCAN, with Löwdin's projections of the states", "program": "our DFT code", "known_error": "In our tests on 61 crystals, our DFT code and VASP agreed within 0.05 eV on a centre and 1 point on a share nine times in ten, but another choice of orbitals often changes a share by 10 to 60% of itself, and typically moves a centre by 0.1 eV, or by 0.3 for an early metal's d and 0.7 for a metal's p."}, "notes": ["Our DFT code projects the states on free atoms' orbitals, made orthogonal by Löwdin's method, and our own script averages over energy, so counts and shares are approximate.", "A shell's centre is the mean energy of the middle 80% of its filled states, over all its element's atoms, and its marks are the means around their 10% and 90% points. Its count includes its share of the bonds, so a formally empty shell has one too.", "Energies are from the Fermi level, and states are counted down to −12 eV, or −17 for Sc 3d. A shell may have gaps between its marks, so its centre is a mean and needn't be a level. Weight in a distant band can pull a mark far out, and the centre too.", "Densities of states are of both spins, and are converged to about 5%, except beside narrow peaks and in dips. Those at the Fermi level are averaged over about 0.1 eV, so beside a steep edge they take in its tail.", "The d shell of Sc is wide enough to take in part of the neighbours' states, so its weight in the filled states and at the Fermi level can be too high.", "These states are calculated without spin–orbit coupling, which would split Au 5d and Pt 5d."], "caution": "Some of these results are doubtful; see the notes after them.", "structure": {"cell": {"a": 3.527, "c": 5.649}, "sites": [["Sc", "1a", 0, 0, 0], ["Pt", "1b", 0.5, 0.5, 0.2281], ["Au", "1a", 0, 0, 0.4886], ["Au", "1b", 0.5, 0.5, 0.7304]], "relaxed_in": "r²SCAN", "starting_structure": "a calculated one from the Alexandria database"}, "values": {"filled_shells": {"Sc 3d": {"electrons_per_atom": 1.8, "centre_eV": -2.99, "lower_mark_eV": -6.0, "upper_mark_eV": -0.7}, "Pt 5d": {"electrons_per_atom": 9.1, "centre_eV": -3.11, "lower_mark_eV": -5.4, "upper_mark_eV": -1.7}, "Au 5d": {"electrons_per_atom": 9.7, "centre_eV": -4.83, "lower_mark_eV": -6.4, "upper_mark_eV": -2.7}}, "states_at_the_fermi_level_per_eV_per_atom": 0.26, "mean_states_per_eV_per_atom_in_ranges_from_the_fermi_level": {"−1.5 to 0 eV": 0.33, "−0.3 to 0 eV": 0.25, "0 to 0.3 eV": 0.27, "0 to 1.5 eV": 0.45}, "shares_at_the_fermi_level_percent": {"Sc 3d": 33, "Pt 5d": 11, "Au 5d": 6, "the rest": 49}, "states_at_the_fermi_level_per_eV_per_atom_of_its_element": {"Sc 3d": 0.34, "Pt 5d": 0.12, "Au 5d": 0.034}}, "ground_state": {"method": "r²SCAN", "program": "our DFT code", "energy_above_hull_meV_per_atom": 68, "magnetic_order": "none"}, "notes_on_the_results": {"notes": ["Within 1.5 eV of the Fermi level the density of states, per eV and atom and averaged over about 0.1 eV, is highest (0.84) at the lower end of that range. Within 1.5 eV of the Fermi level it is lowest (0.21) at −0.90 eV.", "The rest of the states lies in shells that aren't named, such as most elements' outer s, or in no orbital, as between the atoms. At the Fermi level it is so large that the named shells are a poor description. Most metals' empty p shells aren't projected on, so their neighbours' counts and shares take in part of that weight."]}, "run_times": {"this_property": ["Our DFT code, r²SCAN single point with density of states (4 atoms, 700 k-points, 4,332-point k-mesh for the density of states): 67 s on 4 vCPUs (Intel Xeon)."]}}